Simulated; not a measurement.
{"formula": "K2NaPuBr6", "space_group": "P2_1/c", "property": "magnetic ground state among collinear orders", "method": {"name": "r²SCAN+rVV10", "program": "dft", "known_error": "On compounds of Ce, Yb and the actinides in our tests, it told rightly whether a magnet has a net moment or is an antiferromagnet in 29 of 41, and gave moments to 30 of 43 that have no magnetic order."}, "notes": ["The moments are spins alone, and a site's is that within a sphere whose radius is about 0.4 of its atom's shortest bond.", "The values with spin–orbit coupling rest on a further run, with no atom moved and the spins started along c. All the others leave it out. A small change in an actinide's spin doesn't show that the coupling matters little.", "A partly filled 5f shell has several states in r²SCAN, and a calculation can end in one that is up to 0.1 eV per atom above the lowest, with another gap and another ranking of the magnetic orders.", "The moments on plutonium are the spins alone, without the orbital moment, which opposes the spin and is usually as large or larger. The real moments on plutonium, and their order, may be quite different, or they may vanish. With five 5f electrons plutonium's real moment is about 1 μB at most, and with six it is zero, so a larger spin here doesn't mean a larger real moment.", "r²SCAN puts the filled 5f levels of plutonium too high and the empty ones too low, so the real gap may be much wider than r²SCAN's, as it was by 1.5 to 2 eV in our tests of three dioxides.", "With spin–orbit coupling a gap in r²SCAN+rVV10 is usually too narrow, so it needn't be nearer the real one than the gap without."], "caution": "Some of these results are doubtful; see the notes after them.", "structure": {"cell": {"a": 7.433, "b": 8.102, "c": 13.03, "beta": 123.32}, "sites": [["K", "4e", 0.2111, 0.0903, 0.747], ["Na", "2a", 0, 0, 0], ["Pu", "2d", 0.5, 0, 0.5], ["Br", "4e", 0.1266, 0.1884, 0.4429], ["Br", "4e", 0.2655, 0.6962, 0.4421], ["Br", "4e", 0.3695, 0.0334, 0.2502]], "relaxed_in": "r²SCAN+rVV10", "starting_structure": "a calculated one from the Alexandria database"}, "values": {"magnetic_order": "ferromagnetic", "kind_of_order_is_decided_in_this_method": false, "net_moment_μB_per_formula_unit": 5.0, "magnetisation_T": 0.18, "site_moments_μB": {"Pu": 4.79}, "with_spin_orbit": {"sizes_of_spin_moments_μB": {"Pu": 4.62}, "net_spin_moment_μB_per_formula_unit": 4.85}, "without_it_on_the_same_k_points": {"sizes_of_spin_moments_μB": {"Pu": 4.79}, "net_spin_moment_μB_per_formula_unit": 5.0}}, "ground_state": {"method": "r²SCAN+rVV10", "program": "dft", "energy_above_hull_meV_per_atom": 28}, "notes_on_the_results": {"notes": ["By their coarse meshes of k-points, the list's energies can be several meV off.", "The magnetic order is undecided, since the lowest states are too close to rank with confidence. One of them has opposed spins and no net moment, and the values are for another.", "This is the lowest state found from six collinear starts. The list's distances and energies, per Pu, are from rougher runs with fewer k-points, on the structure relaxed from parallel spins. With the full k-points, and relaxed only where that promised a gain, the best other state lies 0.1 meV per Pu higher. The list leaves out further states, from −0.2 up."]}}